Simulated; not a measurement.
{"formula": "La3AuZn2", "space_group": "P4/mmm", "property": "electric field gradients and quadrupole couplings", "method": {"name": "r²SCAN", "program": "dft", "known_error": "These runs use's own PAW data, which differ from the ground state's."}, "notes": ["The gradients are for atoms at rest. Vzz is the tensor's principal value of largest size. A coupling is the size of eQVzz/h, for the isotope's tabulated quadrupole moment Q (Stone, IAEA, INDC(NDS)-0833, 2021). A site's number counts its element's sites in the structure's order.", "Spin–orbit coupling is left out, which can move the gradients at and beside Au. In our tests it moved some heavy elements' by next to nothing, and Bi's in Bi₂Se₃ by over half."], "caution": "Some of these results are doubtful; see the notes after them.", "structure": {"cell": {"a": 3.78, "c": 11.157}, "sites": [["La", "1a", 0, 0, 0], ["La", "2g", 0, 0, 0.3324], ["Au", "1d", 0.5, 0.5, 0.5], ["Zn", "2h", 0.5, 0.5, 0.1605]], "relaxed_in": "r²SCAN", "starting_structure": "a calculated one from the Alexandria database"}, "values": {"sites": {"La1": {"Vzz_1e21_V_per_m2": 5.43, "asymmetry": 0.0, "isotope": "139La", "quadrupole_coupling_size_MHz": 27.0, "highest_NQR_line_MHz": 5.79}, "La2": {"Vzz_1e21_V_per_m2": 0.71, "asymmetry": 0.0, "isotope": "139La", "quadrupole_coupling_size_MHz": 3.55, "highest_NQR_line_MHz": 0.761}, "Au": {"Vzz_1e21_V_per_m2": -6.76, "asymmetry": 0.0, "Vzz_axis": "along c", "isotope": "197Au", "quadrupole_coupling_size_MHz": 89.5, "highest_NQR_line_MHz": 44.7}, "Zn": {"Vzz_1e21_V_per_m2": 1.09, "asymmetry": 0.0, "isotope": "67Zn", "quadrupole_coupling_size_MHz": 3.2, "highest_NQR_line_MHz": 0.961}}}, "ground_state": {"method": "r²SCAN", "program": "dft", "energy_above_hull_meV_per_atom": 14, "magnetic_order": "none"}, "notes_on_the_results": {"notes": ["By Löwdin's projections in the DFT code, Au's d orbitals hold 9.60 electrons, and dxy + dx²−y² − (dxz + dyz)/2 − dz² is 0.00, with z along the axis of Vzz. These counts move charge from anions to cations, so they compare only between sites with like neighbours, and to about 0.03 electron. A positive imbalance makes Vzz more positive, but uneven p orbitals, which aren't counted, often outweigh it.", "The gradient at Au is less sure than the known error says. Those of linear gold(I) were 11 to 38% too small, and those of square-planar gold(III) up to 1.9 mm/s off, most of all where the measured one is near zero.", "At La1, La2 and Zn, a coarser mesh of k-points may change the gradient by up to a quarter, or by 0.04 × 10²¹ V/m² where it is small."]}, "run_times": {"this_property": ["r²SCAN single point with electric field gradients (6 atoms, 2,420 k-points): 31 s on 4 vCPUs (Intel Xeon).", "r²SCAN single point with electric field gradients on a coarser k-mesh as a check (6 atoms, 1,152 k-points): 33 s on 4 vCPUs (Intel Xeon).", "r²SCAN single point (6 atoms, 588 k-points): 18 s on 4 vCPUs (AMD EPYC).", "Together these used 5.5 vCPU-minutes."]}}